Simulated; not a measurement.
{"subject": "Diffusion of one Ru adatom on Mo(110) with Pb in a quarter of its top layer", "series": ["Adatoms on Mo(110) with Pb in a quarter of its top layer, in which the adatom changes", "Ru adatoms on Mo(110), with a solute in a quarter of its top layer, in which the solute changes"], "substrate": "The cell has Mo₆₀Pb₄ and one adatom, in 10.89 × 10.89 Å at 109°, and is 22.2 Å high. It was cut from the bcc crystal (a = 3.143 Å in r²SCAN+rVV10), with close-packed rows along x, and its lowest 32 atoms are held. The added element's arrangement is a chosen model, p(2×2), and wasn't compared with others, such as mixed, clustered or misfitted ones. The clean slab was relaxed in each semilocal method, also from one random shake, which found nothing lower by over 0.02 eV. No other reconstruction was tried, whatever the real face does.", "method": {"r²SCAN+rVV10": "Plane-wave PAW in the DFT code, with a cutoff of 450 eV (the middle of a smooth one), 3 × 3 k-points centred on Γ, Gaussian smearing of 0.15 eV extrapolated to zero, and a dipole correction. Spin is collinear, with a free moment. Each site and saddle is converged to 0.03 eV/Å on DFT's own forces, and each saddle's DFT curvature along its path is negative or nearly zero, unless a doubt says otherwise. Forces had an SCF tolerance of 1e-6 eV an atom, which is looser than the default. Each energy had the default, and the program's search for lower electronic states.", "PBEsol": "Converged in the same way at its own lattice constant (-0.4%), with a cutoff of 420 eV. Its points began at r²SCAN+rVV10's, and it had no search of its own for other sites or paths.", "RPBE": "Converged in the same way at its own lattice constant (+1.0%), with a cutoff of 420 eV. Its points began at r²SCAN+rVV10's, and it had no search of its own for other sites or paths.", "search": "The learned potential PET-MAD-S v1.6.0, corrected to this case's 38 r²SCAN+rVV10 points, proposed the structures. From 14 unlike places it found 2 sites and traced 4 paths between sites, and 5 exchanges with one surface atom, of which DFT followed the lowest if it came within about 0.6 eV of the hops. Every energy here is DFT's, but which sites a saddle joins, and the stability of each point in other directions, rest on that corrected potential.", "left_out": "The energies have no zero-point or thermal part, and no spin–orbit coupling. The cell is neutral, and the surface has no defects but those named."}, "known_errors": ["No measurement on a strained, capped, alloyed or partly covered metal was compared. Against 87 measured barriers on flat faces, mostly of metals, r²SCAN+rVV10's median error is 26% (0.08 eV), more often too high than too low, which misses our mark of 20%. Between cases that share an adatom or a substrate and differ by over 0.1 eV, it has the right order in 169 of 186 pairs, with a mean error of 47% of the mean difference. The measurements have errors too, and those of different laboratories sometimes differ severalfold. On the 67 that all three have, the median errors are 25% in r²SCAN+rVV10, 26% in PBEsol and 19% in RPBE.", "Against 26 measured adsorption energies of metal atoms, nearly all on metals, r²SCAN+rVV10's median error is 26% (0.53 eV; always guessing the measured median gives 15%), and it binds too strongly in 21. That misses our mark of 10%.", "A harder search from other starts, begun on another potential, was made for 24 random cases of this sort. It changed none of 31 barriers by over 0.03 eV, and 2 more had a value in only one of the searches. Rearranged structures are only met by chance, and it met one over 0.1 eV below the usual search's lowest in 1 of those cases. In one its lowest site was 1.6 eV (20%) higher.", "In 15 random cases on flat metals, two more layers with a finer k-mesh and more vacuum changed barriers by a mean of 0.01 eV (2% of their mean size) and at most 0.03 eV, and adsorption energies by a mean of 0.04 eV (1% or less of their mean size) and at most 0.14 eV. In 1 case the larger cell gave no barrier. In one more the two cells' lowest sites were unlike structures, 2.8 eV apart.", "In 11 random cases on flat metals, a wider cell changed barriers by a mean of 0.01 eV (3% of their mean size) and at most 0.07 eV, and adsorption energies by a mean of 0.04 eV (1% of their mean size) and at most 0.11 eV. In one more the two cells' lowest sites were unlike structures, 1.1 eV apart."], "meanings": "An adsorption energy is from the clean slab and the free atom, and is negative where the atom binds. A barrier for hopping is the highest saddle on the lowest route that was found from the adatom's lowest site to a copy of it, less that site's energy. A structure counts as rearranged, and not as a site, if an atom of the slab has left its place, or if the adatom lies over 2 Å below where it would touch the slab from above (by covalent radii). In an exchange the adatom takes a surface atom's place, and that atom becomes the adatom. Its barrier also counts from the lowest site.", "doubts": ["Some of these results are doubtful; see the notes after them."], "energies_eV": {"barrier for hopping, in the easiest direction": {"r²SCAN+rVV10": 1.313, "PBEsol": 1.339, "RPBE": 1.184}, "barrier for exchange with a surface atom": {"r²SCAN+rVV10": 0.548, "PBEsol": 0.582, "RPBE": 0.489}, "adsorption energy": {"r²SCAN+rVV10": -5.26, "PBEsol": -6.321, "RPBE": -4.9}, "energy after an exchange, from the adatom's lowest site": {"r²SCAN+rVV10": -1.443}, "adsorption energy in the rearranged structure": {"r²SCAN+rVV10": -6.703}}, "agreement_between_methods": ["The barrier for hopping spans 0.155 eV among these 3 methods, or 12% of their mean size.", "The adsorption energy spans 1.421 eV among these 3 methods, or 26% of their mean size.", "Of the easiest hop and exchange, exchange is lower in r²SCAN+rVV10, PBEsol and RPBE.", "They agree on the sign of each energy that more than one of them gives."], "rates_per_second": {"about": "At 25, 100, 250 and 400 °C, for crossing one copy of that saddle from the site that its barrier counts from, by transition-state theory with no tunnelling or recrossing. Every method takes r²SCAN+rVV10's prefactors, which treat the adatom alone, on a held slab, as a quantum harmonic oscillator. The prefactors haven't been checked against measurements, and an error of 0.1 eV in a barrier changes a rate 49-fold at 25 °C and 5.6-fold at 400 °C.", "hopping, in the easiest direction": {"prefactor": "1.2e12, 1.2e12, 1.2e12, 1.2e12 (from vibrations of 2.3, 2.4 and 5.9 THz at the site, and 3.8 and 7.2 THz across the saddle)", "r²SCAN+rVV10": "7.4e-11, 2.2e-6, 2.6e-1, 1.7e2", "PBEsol": "2.7e-11, 9.6e-7, 1.5e-1, 1.1e2", "RPBE": "1.1e-8, 1.2e-4, 4.6e0, 1.6e3", "fastest_over_slowest": "4.2e2, 1.2e2, 31, 14"}, "exchange with a surface atom": {"prefactor": "1.2e12, 1.2e12, 1.2e12, 1.2e12 (assumed to be that for hopping in the easiest direction, so these rates may be tenfold off or more)", "r²SCAN+rVV10": "6.3e2, 4.6e4, 6.2e6, 9.3e7", "PBEsol": "1.7e2, 1.6e4, 2.9e6, 5.2e7", "RPBE": "6.3e3, 2.9e5, 2.3e7, 2.6e8", "fastest_over_slowest": "37, 18, 7.9, 5"}}, "routes_in_r²SCAN+rVV10": {"barrier for hopping, in the easiest direction": "Routes of this height span the whole plane. On the corrected potential one of them has 2 moves, of 3.3 and 2.1 Å, and advances by (5.4, 0.0) Å.", "barrier for exchange with a surface atom": "On the corrected potential the Pb atom that is pushed out ends 3.0 Å from where the adatom was."}, "sites_and_saddles_in_r²SCAN+rVV10": {"lowest site": {"place": "0.2 Å from a threefold site", "nearest_neighbours_A": "2 Mo at 2.44, 1 Mo at 2.48", "height_over_the_clean_slab's_outermost_atom_A": 0.93, "most_displaced_atom_of_the_slab": "Mo, by 0.11 Å", "adatom's_Bader_charge_e": -0.57, "adatom's_Hirshfeld_moment_muB": 0.34, "cell's_moment_muB": 0.48, "change_in_the_work_function_eV": -0.21, "atoms_around_the_adatom_A": "Ru 0.00 0.00 0.00; Mo -0.51 -1.65 -1.72; Mo 1.39 1.03 -1.72; Mo -1.47 1.04 -1.70; Pb 2.32 -1.64 -0.88; Pb -3.22 -1.64 -0.85; Pb 0.47 3.59 -0.85; Mo 0.46 -0.32 -3.84"}, "saddle of the hop": {"energy_over_the_lowest_site_eV": 1.313, "place": "0.6 Å from the site atop an atom", "nearest_neighbours_A": "1 Mo at 2.14", "height_over_the_clean_slab's_outermost_atom_A": 1.15, "most_displaced_atom_of_the_slab": "Pb, by 0.33 Å", "adatom's_Bader_charge_e": -0.35, "adatom's_Hirshfeld_moment_muB": 0.0, "change_in_the_work_function_eV": -0.14, "adatom's_rough_share_of_the_motion_along_the_path": 0.91, "atoms_around_the_adatom_A": "Ru 0.00 0.00 0.00; Mo -0.23 0.58 -2.05; Pb 0.70 -2.35 -0.99; Mo 2.47 0.48 -1.91; Pb -1.11 3.05 -0.87; Mo -2.06 -2.06 -1.97; Mo -2.95 0.49 -1.93; Mo 1.54 3.03 -2.02"}, "saddle of the exchange": {"energy_over_the_lowest_site_eV": 0.548, "nearest_neighbours_A": "1 Mo at 2.40, 2 Mo at 2.42, 1 Pb at 2.64", "height_over_the_clean_slab's_outermost_atom_A": 0.47, "most_displaced_atom_of_the_slab": "Pb, by 1.54 Å, with its neighbours 1 Ru at 2.64, 1 Mo at 2.82, 2 Mo at 2.95 Å", "adatom's_Bader_charge_e": -0.66, "adatom's_Hirshfeld_moment_muB": 0.0, "change_in_the_work_function_eV": 0.06, "adatom's_rough_share_of_the_motion_along_the_path": 0.58, "atoms_around_the_adatom_A": "Ru 0.00 0.00 0.00; Mo -1.19 -1.68 -1.24; Mo -1.62 1.24 -1.29; Mo 1.71 -1.12 -1.29; Pb 1.49 2.10 0.58; Mo -0.08 -0.11 -3.35; Mo 3.57 1.21 -1.30; Mo -0.05 3.77 -1.30"}, "end of the exchange": {"energy_over_the_lowest_site_eV": -1.443, "nearest_neighbours_A": "1 Mo at 2.56, 2 Mo at 2.60, 1 Mo at 2.63, 1 Pb at 2.70, 2 Mo at 2.78, 2 Mo at 2.97, 1 Mo at 3.04", "height_over_the_clean_slab's_outermost_atom_A": -0.93, "most_displaced_atom_of_the_slab": "Pb, by 1.87 Å, with its neighbours 1 Ru at 2.70, 1 Mo at 2.97, 1 Mo at 3.15, 1 Mo at 3.16 Å", "place": "in the place of the atom that it pushed out", "adatom's_Bader_charge_e": -0.89, "adatom's_Hirshfeld_moment_muB": 0.0, "change_in_the_work_function_eV": 0.02, "atoms_around_the_adatom_A": "Ru 0.00 0.00 0.00; Mo -0.88 -1.25 -2.06; Mo -2.59 0.10 0.12; Mo 0.95 -2.41 0.12; Mo 0.97 1.38 -2.01; Pb 0.74 1.03 2.39; Mo -0.81 2.66 0.17; Mo 2.78 0.13 0.16; Mo 1.84 -1.20 -2.01; Mo -1.75 1.33 -2.00; Mo -1.76 -2.48 0.09; Mo 1.86 2.63 0.15"}, "other site 1": {"energy_over_the_lowest_site_eV": 0.224, "nearest_neighbours_A": "1 Mo at 2.31, 2 Mo at 2.55, 1 Pb at 2.66", "height_over_the_clean_slab's_outermost_atom_A": 0.84, "most_displaced_atom_of_the_slab": "Pb, by 1.03 Å, with its neighbours 1 Ru at 2.66, 1 Mo at 2.84, 2 Mo at 2.85, 2 Mo at 3.15 Å", "adatom's_Bader_charge_e": -0.59, "adatom's_Hirshfeld_moment_muB": 0.0, "change_in_the_work_function_eV": -0.1, "atoms_around_the_adatom_A": "Ru 0.00 0.00 0.00; Mo -0.93 -1.31 -1.67; Mo 1.90 -0.63 -1.59; Mo -1.23 1.58 -1.59; Pb 1.53 2.17 -0.19; Mo 0.12 0.18 -3.77; Mo -3.56 -1.22 -1.66; Mo 0.04 -3.76 -1.66"}}, "clean_surface": {"work_function_eV": {"r²SCAN+rVV10": 4.33, "PBEsol": 4.31, "RPBE": 4.03}}, "free_atom": {"moment_muB": {"r²SCAN+rVV10": 4.0, "PBEsol": 4.0, "RPBE": 4.0}}, "notes_on_the_results": {"doubts": ["r²SCAN+rVV10 converged on a lower minimum than the one given, which the search's last paths don't include, so it may have missed a lower site.", "The search met a structure in which the atom has gone beneath the surface, or displaced or reacted with its atoms, and which is 1.44 eV lower in r²SCAN+rVV10. So any barriers are those of a metastable adatom. In r²SCAN+rVV10 that structure is the exchange's end."]}, "run_times": ["r²SCAN+rVV10 relaxation of a bulk metal in the DFT code (1 atoms): 9 s on 8 vCPUs (AMD EPYC).", "r²SCAN+rVV10 relaxation of a clean slab (64 atoms): 593 s on 16 vCPUs (AMD EPYC).", "search for sites and paths on the learned potential PET-MAD-S v1.6.0 (65 atoms): 203 s on 8 vCPUs (Intel Xeon).", "r²SCAN+rVV10 single points that steer the search in the DFT code, 8 runs (65 atoms): 177 to 784 s each on 16 vCPUs (AMD EPYC, Intel Xeon).", "search for sites and paths on the learned potential PET-MAD-S v1.6.0, corrected to the DFT points so far, 5 runs (65 atoms): 197 to 731 s each on 8 vCPUs (AMD EPYC, Intel Xeon).", "r²SCAN+rVV10 points that settle a minimum, and its search for lower states, in the DFT code, 3 runs (65 atoms): 878 to 1,474 s each on 16 vCPUs (AMD EPYC 9755, Intel Xeon, Intel Xeon 6975P-C).", "r²SCAN+rVV10 points that settle a saddle, and its search for lower states, in the DFT code, 2 runs (65 atoms): 795 to 1,084 s each on 16 vCPUs (AMD EPYC, Intel Xeon 6975P-C).", "r²SCAN+rVV10 single point of a clean slab, with the search for lower states, in the DFT code (64 atoms): 1,400 s on 16 vCPUs (Intel Xeon).", "r²SCAN+rVV10 states of a free atom in the DFT code (1 atoms): 40 s on 8 vCPUs (AMD EPYC).", "r²SCAN+rVV10 single points for the adatom's vibrations in the DFT code, 2 runs (65 atoms): 198 to 1,669 s each on 16 vCPUs (AMD EPYC, AMD EPYC 9755).", "PBEsol relaxation of a bulk metal in the DFT code (1 atoms): 7 s on 8 vCPUs (AMD EPYC).", "PBEsol relaxation of a clean slab, 2 runs (64 atoms): 38 to 457 s each on 16 vCPUs (AMD EPYC).", "PBEsol single point of a clean slab, with the search for lower states, in the DFT code (64 atoms): 176 s on 16 vCPUs (AMD EPYC).", "PBEsol states of a free atom in the DFT code (1 atoms): 14 s on 8 vCPUs (AMD EPYC).", "PBEsol points that settle a minimum, and its search for lower states, in the DFT code, 2 runs (65 atoms): 236 to 474 s each on 16 vCPUs (AMD EPYC, AMD EPYC 9755).", "PBEsol points that settle a saddle, and its search for lower states, in the DFT code, 2 runs (65 atoms): 351 to 593 s each on 16 vCPUs (AMD EPYC, Intel Xeon 6975P-C).", "RPBE relaxation of a bulk metal in the DFT code (1 atoms): 7 s on 8 vCPUs (AMD EPYC).", "RPBE relaxation of a clean slab, 2 runs (64 atoms): 35 to 549 s each on 16 vCPUs (AMD EPYC, Intel Xeon).", "RPBE single point of a clean slab, with the search for lower states, in the DFT code (64 atoms): 246 s on 16 vCPUs (Intel Xeon).", "RPBE states of a free atom in the DFT code (1 atoms): 16 s on 8 vCPUs (AMD EPYC).", "RPBE points that settle a minimum, and its search for lower states, in the DFT code, 2 runs (65 atoms): 745 to 768 s each on 16 vCPUs (Intel Xeon).", "RPBE points that settle a saddle, and its search for lower states, in the DFT code, 2 runs (65 atoms): 548 to 2,244 s each on 16 vCPUs (AMD EPYC, Intel Xeon).", "r²SCAN+rVV10 points that settle a minimum, and its search for lower states, in the DFT code (65 atoms): 56 s on one H100."]}